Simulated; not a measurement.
{"material": "amorphous Hf₅₀Lu₃₉Si₁₁ oxynitride with 47% N", "nominal_atomic_percent": {"Hf": 20.31, "Lu": 15.84, "N": 27.91, "O": 31.47, "Si": 4.47}, "how_its_cells_were_made": "The learned potential PET-MAD-S 1.6 cooled 6 melts of about 100 atoms (starting temperature 4400 to 4500 K) at 98 to 300 K/ps, with its pressure corrected to DFT's, to 45% of their starting temperature, and then to 300 K in a few ps. VASP, in r²SCAN+rVV10 without spin, then relaxed each glass's atoms and volume at 0 K. Springs kept the hot anions from pairing. So fast a quench leaves more disorder than a real glass has, and the composition may really crystallise or unmix.", "cell": "Number 1 of 6. One cell's values scatter about the glass's.", "atoms_in_the_cell": {"Hf": 21, "Lu": 16, "N": 28, "O": 32, "Si": 4}, "structure": {"method": "A learned potential's quench, last relaxed in r²SCAN+rVV10 by our DFT code.", "cubic_cell_side_angstrom": 11.117, "positions_angstrom": {"Hf": [[9.2, 0.4, 0.83], [7.31, 5.64, 10.93], [6.83, 2.97, 9.31], [4.8, 0.22, 0.81], [8.56, 3.14, 5.32], [0.26, 7.35, 6.86], [1.98, 10.52, 3.0], [5.52, 7.3, 8.58], [1.91, 6.7, 1.76], [7.32, 9.74, 7.07], [2.08, 1.62, 5.75], [9.97, 3.17, 11.0], [9.05, 5.21, 7.69], [6.06, 1.81, 6.59], [8.45, 7.08, 5.27], [7.58, 0.27, 3.69], [10.1, 5.1, 2.41], [10.64, 1.64, 3.32], [9.8, 1.38, 7.79], [1.31, 1.07, 10.72], [0.98, 3.74, 8.66]], "Lu": [[10.95, 6.2, 10.45], [0.54, 4.34, 5.33], [3.91, 10.0, 6.42], [7.06, 3.03, 1.71], [1.96, 3.46, 1.99], [4.53, 1.68, 3.79], [3.9, 1.51, 8.92], [10.25, 10.3, 5.56], [9.46, 8.73, 8.98], [2.78, 7.41, 4.6], [3.89, 4.73, 10.13], [2.28, 8.52, 9.36], [7.51, 8.89, 0.16], [4.73, 7.58, 1.03], [3.95, 4.36, 6.71], [10.44, 8.5, 2.87]], "N": [[7.48, 4.92, 9.04], [2.45, 2.65, 10.03], [9.25, 7.26, 7.27], [8.69, 4.45, 1.01], [0.42, 0.62, 6.74], [8.23, 5.11, 5.81], [3.11, 0.04, 4.57], [7.84, 2.26, 7.58], [1.52, 9.11, 6.97], [5.78, 11.0, 6.94], [9.16, 10.48, 7.6], [1.75, 8.42, 2.94], [1.32, 2.4, 4.0], [6.67, 7.27, 4.14], [5.52, 6.64, 10.47], [3.36, 5.07, 1.12], [8.92, 6.58, 3.2], [5.13, 3.08, 8.19], [2.77, 0.5, 1.33], [5.95, 0.87, 2.31], [6.77, 2.02, 4.67], [10.89, 1.98, 9.43], [1.5, 10.58, 9.44], [9.89, 3.64, 3.81], [11.07, 10.65, 3.37], [1.96, 3.43, 6.86], [10.92, 1.58, 1.11], [6.19, 5.05, 2.44]], "O": [[6.46, 7.66, 6.64], [0.29, 4.35, 0.8], [5.42, 1.13, 10.31], [1.48, 6.28, 5.67], [4.17, 2.34, 5.79], [8.6, 1.53, 2.47], [9.31, 1.05, 4.88], [5.43, 9.49, 0.57], [8.35, 10.04, 2.05], [11.05, 6.98, 1.35], [9.25, 10.03, 10.68], [7.0, 7.3, 1.45], [4.53, 6.01, 5.47], [4.51, 8.52, 5.09], [10.19, 4.5, 9.47], [10.41, 8.1, 5.02], [0.02, 5.36, 7.38], [1.75, 5.32, 9.64], [1.12, 5.23, 3.11], [4.16, 8.71, 8.35], [8.82, 7.14, 10.5], [2.83, 0.41, 7.42], [4.21, 5.83, 8.23], [0.29, 7.72, 9.02], [7.15, 8.8, 8.96], [3.93, 3.65, 3.18], [8.01, 9.78, 5.08], [3.89, 6.57, 2.95], [6.04, 3.82, 11.06], [10.14, 3.15, 6.67], [2.69, 7.77, 0.21], [8.24, 1.91, 10.94]], "Si": [[1.38, 10.69, 7.72], [5.53, 7.27, 5.3], [4.47, 5.02, 2.46], [7.21, 6.42, 2.82]]}}, "density": {"method": "The volume that VASP's r²SCAN+rVV10 gave after the learned potential's quench.", "known_error": "It was 4% from the measured density (root mean square) in 45 oxide glasses and dense films.", "g_per_cm3": 9.14}, "thermal_conductivity": {"method": "Calculated by the harmonic theory of Allen and Feldman, in r²SCAN+rVV10 without spin, by our plane-wave PAW DFT code. That relaxed the cell's atoms again at its volume, to 0.003 eV/Å, and found its force constants by perturbation theory, at 500 eV and Γ. They were interpolated to 4×4×4 wavevectors, with the long-ranged forces of the Born charges. A mode's diffusivity sums its couplings to the others by the heat flux, and we gave that sum's delta function a Gaussian's standard deviation of 1.1 meV, which is four spacings of the lower half of the modes. The modes have Bose–Einstein statistics, and the structure is frozen at every temperature. Anharmonicity, the long free paths of sound waves, any electrons' heat and a film's interfaces are left out.", "known_error": "It usually reads low, and it failed its check on films. For about 55 bulk oxide glasses at room temperature, it gave a median 0.8 of the measured value, and 0.65 to 1.1 for eight in ten. About a quarter of those were measured as diffusivities, which we multiplied by our own heat capacities. For 19 oxide and nitride films the median was 0.8 too, but that range was 0.5 to 1.6, and it predicted the changes between one laboratory's films no better than assuming none. In–Zn and In–Ga–Zn oxides read 0.45 to 0.75, and no oxide of Hf or Zr could be checked. Other temperatures are nearly unchecked, and the cold values can be much lower still, as Si₃N₄'s was at 100 K.", "at_300_k_w_per_m_k": 0.709, "along_x_y_and_z_at_300_k_w_per_m_k": [0.687, 0.717, 0.723], "by_temperature_w_per_m_k": {"100 K": 0.372, "150 K": 0.491, "200 K": 0.586, "250 K": 0.657, "300 K": 0.709, "400 K": 0.775, "500 K": 0.812, "600 K": 0.835}}, "dielectric_response": {"method": "Perturbation theory in r²SCAN+rVV10 by our DFT code, on a shifted 2×2×2 mesh, with the ions' part from the harmonic modes at Γ. One soft mode can dominate that part in a cell.", "known_error": "These weren't themselves checked against measurements. In 356 oxide cells both constants were a median 2% above those of a method in VASP, whose static constant erred by about 25% against measured oxides. That one was 1.6 to 1.8 times too high for five of nine films with much La or Zr, and only 0.4 to 0.6 of the four highest measured constants, those of Nb₂O₅, SrTa₂O₆, LaLuO₃ and a bismuth borate.", "electronic_dielectric_constant": 5.24, "static_dielectric_constant": 19.8, "mean_born_charges_e": {"Hf": 4.5, "Lu": 3.73, "N": -3.09, "O": -2.54, "Si": 3.35}}, "notes_on_the_results": {"remarks": ["1 of the 6 melts showed Bragg peaks at first, and ended amorphous only when cooled again, faster."]}, "run_times": ["r²SCAN+rVV10 relaxation, perturbation theory with a field and Allen–Feldman sums in our DFT code (101 atoms): 1,398 s on 16 vCPUs (AMD EPYC)."]}